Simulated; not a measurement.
{"formula": "InI", "space_group": "Cmcm", "property": "a U for most anions' p and metals' d shells, and the gap", "method": {"name": "ACBN0, starting from the crystal as relaxed in r²SCAN+rVV10", "program": "Octopus 16.4; Quantum ESPRESSO 7.5", "run_in": "PBEsol+U by ACBN0", "as_run": ["Octopus calculated a U, less its J, for each shell below, from its own orbitals and occupations by ACBN0, self-consistently in PBEsol, without spin or spin–orbit coupling and with no atom moved."], "by_quantity": ["band gap: PBEsol with ACBN0's U's"], "in_general": "ACBN0 gives most anions' p shells and most metals' filled or filling d shells a U, from their Hartree–Fock energy, self-consistently in PBEsol without spin–orbit coupling. Its orbitals aren't orthogonalised, which can change gaps by 1 eV. A magnet starts from its ground state's order, and its orbitals' states aren't searched. On 67 crystals, four magnetic, our tests missed measured gaps by 0.5 eV on average, and by up to 2.4. Octopus calculates the U's and the bands, and Quantum ESPRESSO checks the gap with the same U's. Our own scripts read the gaps from them."}, "notes": ["Octopus calculated a U, less its J, for each shell below, from its own orbitals and occupations by ACBN0, self-consistently in PBEsol, without spin or spin–orbit coupling and with no atom moved.", "Hubbard U: In 4d 16.14 and I 5p 3.95 eV. No other shell gets one. A state counts towards a U by its share on that shell, so the U is smaller, often by half, where the shell's band mixes with another.", "The band edges were sought on the k-mesh, and at the ground state's own edges and nearest valleys."], "structure": {"cell": {"a": 4.831, "b": 12.653, "c": 4.711}, "sites": [["In", "4c", 0, 0.0995, 0.25], ["I", "4c", 0, 0.353, 0.25]], "relaxed_in": "r²SCAN+rVV10", "starting_structure": "a measured one from the Crystallography Open Database"}, "values": {"band_gap_by_ACBN0_in_eV": 1.3, "mean_U_of_the_most_electronegative_anion's_p_shell_by_ACBN0_in_eV": 4.0}, "notes_on_the_results": {"notes": ["Band gap: those U's give 1.30 eV (Quantum ESPRESSO, which checks it, gives 1.30 eV). It is indirect, and the least direct one is 1.49 eV. In plain PBEsol, on the same structure, the gap is 0.95 eV."]}, "run_times": {"this_calculation": ["Octopus, PBEsol ACBN0 self-consistent DFT+U ground state with a second run without U (4 atoms, 32 k-points, 28×30×40 real-space grid): 3.0 min on 16 vCPUs (AMD EPYC)."]}}